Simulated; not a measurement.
{"defect": "a dangling bond on Si, backed by two Si and one O", "passivant": "SH", "place": "0.4 Å into the Si from interface 4, the lower (001) face of Si under SiO₂", "stack": "La-doped HfO₂/SiO₂ on Si(001)", "series": ["one dangling bond's passivants (at H117, a dangling bond on Si, backed by two Si and one O) in a stack of La-doped HfO₂/SiO₂ on Si(001), by the passivant"], "model": "The clean cell has 287 atoms and is 10.9 × 10.9 Å in the plane. It repeats 16 Å of Si, 6 Å of amorphous SiO₂, 11 Å of amorphous HfO₂ and 6 Å of amorphous SiO₂, with no vacuum. The cell is a periodic stack of 16 Å of Si(001), at its own r²SCAN lattice in the plane, and 11 Å of amorphous HfO₂, of about 9.0 g/cm³, with 6 Å of amorphous SiO₂ between them on each side. Two La atoms (1.7×10¹⁴ cm⁻²) lie at each interface of the SiO₂ with the HfO₂, as a dipole layer. The channel's two faces have 24 Si–O and 4 Si–H bonds, and 2 Si–Si between their own atoms. The film has just enough oxygen to close every shell. The learned potentials NEP89 and PET-MAD melted the film and cooled it over about 160 ps, with restraints that kept the faces' chosen bonds, the layers and a small dipole, and kept it from crystallising. It was chosen from several such quenches for a clean gap and a weak field in the channel, in r²SCAN. r²SCAN made and undid 24 defects in it, to let it settle, and relaxed its atoms and its period. A real interface has many local structures, and this is only one model.", "method": "Plane-wave PAW DFT in our DFT code, with waves that fade out about a cutoff of 510 eV and end at 561, the one k-point (¼, ¼, ¼) and 0.01 eV of Gaussian smearing. The meta-GGA r²SCAN and the screened hybrid HSE06 each relaxed all the atoms, at a fixed lattice. The learned potential PET-MAD, which knows no charge, relaxed 10 starts of the bare defect and 48 with the passivant, and proposed their forms. Rough neutral single points, and then the relaxed states' orbitals, suggested which charges could be stable with the Fermi level between about -1.6 and 2.7 eV on HSE06's scale below. No charge past ±4 was tried, nor past ±2 in a cell that differs from the clean one only by an O atom or an added H. r²SCAN relaxed the likeliest forms, and any that were built by rule, with the charge +1, 0 or −1 when bare and 0 with the passivant. In each charge that the passivated one held, it also relaxed any new form among the lowest two that another learned potential found from those forms and 32 or more distortions. For the passivated defect that search had two rounds, whose starts and forms are counted together, repeats included. The second had more and other distortions, and handed up to twice as many forms to r²SCAN. HSE06 relaxed the lowest of them, and further starts. Each charge's lowest state was then solved again with a free spin and a search for lower electronic states. A charge counts only if it stays at the defect, and its periodic images are removed by this study's own solution of Komsa and Pasquarello's model for layered dielectrics. The single points are only of the charges that HSE06 holds. So small a cell can't show a shallow level. A layer's band edges are calculated apart, in the same functional on a k-mesh, and lined up by the potential at its inner atoms. They are the bulk material's, and lack a thin layer's confinement, though a monolayer's are those of the lone sheet. A crystal's have r²SCAN's shift from spin–orbit coupling, which nothing else has, and a glass's lie in the tails of its bands. No energy has vibrations or temperature.", "known_errors": "Against 10 measured activation energies of H₂'s reaction with dangling bonds and of the H's loss, with zero-point terms, HSE06 was 0.35 eV off on average (16% of their size). That missed our marks, but beat predicting no change between like cases. The others' mean misses were: HISS 0.36 eV (17%), r²SCAN 0.39 eV (18%). At the Si and Ge of a channel, its barriers counted from H₂ in the gas were on average 0.33 eV too low (21%), and its energies to free an H atom 0.48 eV too high (18%). Some of the measured barriers count from H₂ dissolved in the oxide, which could move that first error by 0.1 eV (6%) either way. Those are all in Si, SiGe, SiC or SiO₂, and no other material's, passivant's or step's energy was checked. r²SCAN's anharmonic X–H stretches were on average 2.6% from 12 measured ones, some of them on free surfaces. That failed our check, as it did no better between like cases than predicting no change. Against 10 measured levels of dangling bonds at Si and SiC under SiO₂, HSE06 was 0.58 eV off on average (28% of the gap). That failed our check, as it did no better between like cases than predicting no change. On Si its +1/0 levels were on average 0.31 eV too low (28%), and its 0/−1 levels 0.13 eV too high (12%). On SiC those of a C adatom over a second-layer C, which may not be the measured centre, were 2.01 eV too high (62%). Against 46 measured levels of main-group defects in bulk crystals, placed in the middle of such stacks' channels, HSE06 gave a value for 43, and was 0.13 eV off on average (7% of the gap). That missed our marks, but beat predicting no change between like cases. Against 24 measured levels of transition metals placed likewise, HSE06 was 0.18 eV off on average (13% of the gap). That passed our check. Against 9 measured levels in insulators, which are less surely assigned, HSE06 gave a value for 7, and was 0.54 eV off on average (8% of the insulator's calculated gap), mostly too low. That missed our marks, but beat predicting no change between like cases. Against 36 measured valence offsets at insulators, HSE06 was 0.73 eV off on average (36% of their size), mostly too low. That missed our marks, but beat predicting no change between like cases. HSE06's isotropic hyperfine couplings were a median of 22% from 9 measured ones. That missed our marks, but beat predicting no change between like cases. A 4×4 k-mesh moved r²SCAN's formation energies of seven defects by up to 0.03 eV (about 1%) in a stack on Si that is 12 Å wide, and a Si vacancy's by 0.18 eV (about 5%) in one of 11 Å. The search for forms had one round unless the method says two, and it can miss a lower one, above all in a glass. After one round, a harder search put some charge over 0.1 eV lower in r²SCAN in 18 of 70 random defects, by 0.55 eV on average (19% of those formation energies) and up to 1.3. After two, a third round did so in 8 of 50 others, by 0.47 eV on average (23% of those formation energies) and up to 1.0. A state with fewer than two unpaired electrons had our DFT code's light search for lower electronic states, and its standard one lowered none of 180 such states. In 139 defects, VASP's r²SCAN levels on the same structures differed by 0.02 eV on average (0.8% of the first layer's HSE06 gap). In 73 cases drawn at random, a wider search from another seed found a passivated form over 0.1 eV lower in r²SCAN for 21, by up to 3.44 eV (74% of its binding energy). In 69 cases, VASP's r²SCAN binding energy on the same structures differed by 0.03 eV on average (0.5%).", "notes": ["The stack was built round an H atom at this site, so a larger passivant may have less room than one that was there as the insulator grew.", "In each charge the search preferred forms in which the passivant stays as a cap on that atom. One with other bonds can be lower.", "Bare: At a level outside the gap of Si, one of the two charges would in time give its carrier to those bands. It stays at the defect here, since this thin cell's gap is wider or its own atoms hold it.", "With the passivant: No other charge was run, as no form had an orbital at the defect that could take one in that range. This cell can't show a shallow level.", "With the passivant: The defect may have further levels in its own layer's wider gap, since a charge whose orbital lies in the bands of Si can't be kept on it here.", "With the passivant: In charge 0 it lies 0.9 Å into the amorphous SiO₂ from interface 4, the lower (001) face of Si under SiO₂."], "conventions": "Edges, levels and orbitals count from each functional's own valence edge of Si, where that layer comes nearest to the bare defect. A built-in field makes that edge vary with depth, which moves any energy that changes the charge. A binding energy is what it takes to remove the passivant, and a reaction energy is negative where passivation gives energy off. A solid element has its r²SCAN structure, a dense k-mesh, and no spin unless it's Cr, Mn, Fe, Co or Ni. An energy at an edge or at mid-gap has the Fermi level there in Si, and each defect in its lowest held charge. Atoms keep their numbers in the clean stack, added ones follow those, and z runs across the layers. Each near atom is at its periodic image nearest the defect, so a bond may cross the cell's edge. An IAO charge is an atom's charge in our DFT code's intrinsic atomic orbitals.", "band_edges_eV": {"HSE06": {"Si": {"valence": 0.0, "conduction": 1.13}, "amorphous HfO₂": {"valence": -2.75, "conduction": 2.8}, "amorphous SiO₂": {"valence": -3.7, "conduction": 3.78}}, "HISS": {"Si": {"valence": 0.0, "conduction": 1.41}, "amorphous HfO₂": {"valence": -3.14, "conduction": 3.22}, "amorphous SiO₂": {"valence": -4.2, "conduction": 4.35}}, "TASK": {"Si": {"valence": 0.0, "conduction": 1.0}, "amorphous HfO₂": {"valence": -2.48, "conduction": 2.83}, "amorphous SiO₂": {"valence": -3.46, "conduction": 5.03}}, "r²SCAN": {"Si": {"valence": 0.0, "conduction": 0.76}, "amorphous HfO₂": {"valence": -2.26, "conduction": 2.18}, "amorphous SiO₂": {"valence": -3.11, "conduction": 3.26}}, "G₀W₀ from HSE06, in the bulk crystal, on HSE06's scale, with no like correction to the defect's levels": {"known_error": "G₀W₀'s edges aren't shown to be better than the hybrids'. It has no vertex terms or vibrations, its gap of Si is 1.41 eV, or 26% over the 1.12 measured at room temperature, and a start from r²SCAN made seven crystals' gaps 6 to 15% narrower.", "Si": {"valence": -0.55, "conduction": 0.86}}}, "binding_energy_eV": {"against a free SH radical": {"with both in charge 0": {"HSE06": 3.45, "HISS": 3.5, "r²SCAN": 3.56}, "at the valence edge": {"HSE06": 3.2, "HISS": 3.12, "r²SCAN": 3.56}, "at mid-gap": {"HSE06": 3.45, "HISS": 3.5, "r²SCAN": 3.56}, "at the conduction edge": {"HSE06": 3.45, "HISS": 3.5, "r²SCAN": 3.56}}}, "reaction_energy_at_mid-gap_eV": {"exchanging atoms with orthorhombic S₈ and H₂ molecules": {"HSE06": -2.11, "HISS": -2.26, "r²SCAN": -2.12}, "from H₂S, giving off 1/2 H₂": {"HSE06": -1.68, "HISS": -1.77, "r²SCAN": -1.84}}, "effect on the gap of Si": {"bare, it has a deep level in the gap; with the passivant, it is neutral across the gap": ["HSE06", "HISS"], "bare, it is neutral across the gap; with the passivant, it is neutral across the gap": ["r²SCAN"]}, "lowest_held_charges_as_the_Fermi_level_rises_through_that_gap": {"bare": {"HSE06": ["+1", "0"], "HISS": ["+1", "0"], "TASK": ["0", "−1"], "r²SCAN": ["0"]}, "passivated": {"HSE06": ["0"], "HISS": ["0"], "r²SCAN": ["0"]}}, "charge_transition_levels_eV": {"bare": {"+1/0": {"HSE06": 0.26, "HISS": 0.38, "TASK": -0.22, "r²SCAN": -0.01}, "0/−1": {"HSE06": 1.13, "HISS": 1.51, "TASK": 0.81, "r²SCAN": 0.89}}, "passivated": "No deep level was found."}, "agreement_of_the_functionals": {"spread_of_the_binding_energy_at_mid-gap": "0.11 eV, or 3% of HSE06's binding energy", "all_give_the_reaction_with_the_elements_one_sign": true, "all_give_one_effect_on_the_gap": false}, "bare_at_mid-gap_in_HSE06": [{"charge": "0", "net_spin_moment_mu_B": 1, "atoms": [{"atom": "Si7", "bonds_angstrom": {"O110": 1.658, "Si16": 2.361, "Si15": 2.364}, "bond_angles_degrees": [107.3, 109.0, 112.5], "iao_charge": 0.54, "iao_charge_in_the_clean_stack": 0.69}], "largest_move_of_a_host_atom_angstrom": {"within 5 Å": 0.04, "beyond": 0.01}, "hirshfeld_spins": {"Si7": 0.6}, "hyperfine_couplings_MHz": [{"atom": "Si7", "isotope": "Si-29", "isotropic": -483.0, "principal_values": [-613.7, -419.3, -415.9]}, {"atom": "Si15", "isotope": "Si-29", "isotropic": -41.1, "principal_values": [-55.4, -34.9, -32.9]}, {"atom": "O110", "isotope": "O-17", "isotropic": -36.2, "principal_values": [-51.7, -28.9, -28.1]}, {"atom": "Si16", "isotope": "Si-29", "isotropic": -37.3, "principal_values": [-48.5, -32.6, -30.7]}], "localised_orbitals": [{"eV": -0.2, "spin": "up", "filling": 1.0, "share_on_the_near_atoms": 0.47, "largest_shares": {"Si7": 0.22, "Si16": 0.05, "Si15": 0.04}}, {"eV": -0.15, "spin": "up", "filling": 1.0, "share_on_the_near_atoms": 0.48, "largest_shares": {"Si7": 0.21, "Si15": 0.06, "Si16": 0.03, "Si20": 0.03}}], "included_correction_for_periodic_images_eV": 0.0}], "passivated_in_HSE06": [{"charge": "0", "net_spin_moment_mu_B": 0, "atoms": [{"atom": "S288", "bonds_angstrom": {"H289": 1.343, "Si7": 2.112}, "bond_angles_degrees": [96.0], "iao_charge": -0.28}, {"atom": "H289", "bonds_angstrom": {"S288": 1.343}, "iao_charge": 0.13}, {"atom": "Si7", "bonds_angstrom": {"O110": 1.647, "S288": 2.112, "Si16": 2.358, "Si15": 2.374}, "bond_angles_degrees": [104.2, 107.0, 107.6, 109.1, 111.6, 117.1], "iao_charge": 0.75, "iao_charge_in_the_clean_stack": 0.69}], "new_bonds_angstrom": {"Si7–S288": 2.11, "S288–H289": 1.34}, "largest_move_of_a_host_atom_angstrom": {"within 5 Å": 0.11, "beyond": 0.05}, "included_correction_for_periodic_images_eV": 0.0, "near_atoms_angstrom": {"S288": [0.69, -0.06, -0.39], "H289": [-0.31, 0.62, -0.97], "Si7": [-0.38, -0.56, 1.36], "O110": [-1.54, -1.66, 0.94], "Si15": [-1.47, 1.2, 2.51], "Si16": [1.23, -1.62, 2.73], "O143": [0.85, 2.57, -2.16], "O254": [-1.03, 1.21, -3.26], "O118": [2.53, 2.67, -0.01], "O116": [3.15, -2.43, 0.19], "Si223": [1.7, 3.49, -1.13], "Si2": [-2.54, -2.79, 1.56], "Si6": [2.47, -3.14, 1.47], "O195": [-1.79, -1.49, -3.59], "Si183": [-0.07, 2.52, -3.5], "Si162": [-1.92, 0.08, -4.03], "O114": [-3.12, 3.24, -0.09], "O148": [3.94, -1.19, -2.01], "Si23": [-0.07, 2.48, 3.95], "Si20": [-2.71, -0.13, 4.1], "Si21": [-0.07, -3.07, 4.05]}}], "hydrogen's_vibrations_in_r²SCAN": {"charge": "0", "stretches_with_only_that_bond's_atoms_moving_per_cm": [{"bond": "S288–H289", "length_angstrom": 1.345, "with_H": {"harmonic": 2666, "anharmonic_fundamental": 2571}, "with_D": {"harmonic": 1914, "anharmonic_fundamental": 1865}}]}, "higher_forms_with_the_passivant": {"charge 0": {"r²SCAN": [{"eV_higher": 0.05, "net_spin_moment_mu_B": 0, "new_bonds_angstrom": {"Si7–S288": 2.12, "S288–H289": 1.35}}]}}, "run_times": ["r²SCAN relaxation in our DFT code, 8 runs (286 to 287 atoms): 161 to 534 s each on 16 vCPUs (AMD EPYC).", "search of the defect's forms with the learned potential PET-MAD, 3 runs (286 to 288 atoms): 184 to 318 s each on 16 vCPUs (AMD EPYC, Intel Xeon).", "r²SCAN single point with a search for lower states in our DFT code, 4 runs (286 to 287 atoms): 214 to 453 s each on 32 vCPUs (AMD EPYC).", "r²SCAN rough single points on the proposed forms in our DFT code, 5 runs (286 to 288 atoms): 87 to 329 s each on 16 vCPUs (AMD EPYC, Intel Xeon, Intel Xeon 6975P-C).", "HSE06 relaxation in our DFT code (287 atoms): 473 s on 32 vCPUs (AMD EPYC).", "HSE06 single point with a search for lower states in our DFT code, 4 runs (286 to 287 atoms): 69 to 79 s each on one H200.", "HSE06 relaxation in our DFT code, 3 runs (286 atoms): 23 to 38 s each on one H200.", "HISS single point with a search for lower states in our DFT code, 4 runs (286 to 287 atoms): 90 to 105 s each on one H200.", "TASK single point with a search for lower states in our DFT code, 4 runs (286 to 287 atoms): 188 to 479 s each on 32 vCPUs (AMD EPYC).", "r²SCAN relaxation in our DFT code, 7 runs (288 atoms): 16 to 28 s each on one H100.", "relaxations with a learned potential, and not DFT, 2 runs (288 atoms): 4 to 13 s each on one shared H100.", "r²SCAN single point with a search for lower states in our DFT code (288 atoms): 20 s on one H100.", "HSE06 relaxation in our DFT code (288 atoms): 25 s on one H100.", "HSE06 single point with a search for lower states in our DFT code (288 atoms): 77 s on one H100.", "HISS single point with a search for lower states in our DFT code (288 atoms): 132 s on one H100.", "r²SCAN displacements of hydrogen in our DFT code (288 atoms): 727 s on 16 vCPUs (Intel Xeon 6975P-C)."]}